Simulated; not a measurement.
{"formula": "Hf3Cu4Si2", "space_group": "P-62m", "property": "phonon-limited electrical resistivity", "method": {"name": "Harmonic phonons and their coupling to the electrons by linear response in PBEsol, with spin–orbit coupling, and then the Boltzmann equation, whose result our own script scales to the converged plasma energy", "program": "dft", "known_error": "In our tests on 16 heavy metals it gave 0.6 to 1.3 times the measured resistivities, and typically 0.85 times."}, "notes": ["The mesh of phonons stands for a supercell 12 Å wide. The electrons' smearing of 0.4 eV, with which the phonons were calculated, can hide a weak charge-density wave. For the sums over the Fermi surface, the phonons and their coupling were interpolated onto a much denser mesh.", "The resistivity that is given without an axis is the inverse of the conductivity's mean over directions, the mean free path is a mean too, and the plasma energy a root mean square.", "In our tests on 19 superconductors, which were without spin–orbit coupling, λ in PBEsol missed the value inferred from experiment by a factor of 1.4 on average.", "It's in PBEsol since we don't run r²SCAN's linear response with spin–orbit coupling."], "caution": "Some of these results are doubtful; see the notes after them.", "structure": {"cell": {"a": 6.264, "c": 3.958}, "sites": [["Hf", "3f", 0.4129, 0, 0], ["Cu", "1a", 0, 0, 0], ["Cu", "3g", 0.7533, 0, 0.5], ["Si", "2d", "1/3", "2/3", 0.5]], "relaxed_in": "r²SCAN", "starting_structure": "a calculated one from the Materials Project"}, "values": {"resistivity_300K_microohm_cm": 59, "resistivity_by_axis_300K_microohm_cm": {"a": 60, "c": 59}, "resistivity_rise_300K_percent_per_K": 0.37, "resistivity_77K_microohm_cm": 9.4, "resistivity_of_8nm_wire_along_best_of_three_axes_300K_microohm_cm": 85, "current_weighted_mean_free_path_300K_nm": 5.3, "drude_lifetime_300K_fs": 16, "electronic_thermal_conductivity_by_wiedemann_franz_300K_W_per_m_K": 12, "plasma_energy_eV": 2.3, "plasma_energy_by_axis_eV": {"a": 2.3, "c": 2.3}, "root_mean_square_fermi_speed_1e6_m_per_s": 0.27, "states_of_both_spins_at_fermi_level_per_eV_per_atom": 0.41, "electron_phonon_coupling_lambda": 0.29, "transport_electron_phonon_coupling": 0.31, "phonon_energy_below_which_half_of_the_transport_coupling_lies_meV": 16, "phonon_energy_below_which_half_of_the_resistivity_at_77K_lies_meV": 14}, "ground_state": {"method": "r²SCAN", "program": "dft", "energy_above_hull_meV_per_atom": 0, "magnetic_order": "none"}, "notes_on_the_results": {"notes": ["The values aren't for the structure given, but for the one to which it relaxes again in PBEsol without spin–orbit coupling, where its volume is 1.5% smaller.", "The density of states is averaged over much less than 0.1 eV, and a mean over that range differs from it.", "In μΩ cm, the resistivity is 1207 times the transport coupling, λ_tr, over the square of the plasma energy in eV, times 0.95 for how fully 300 K excites the phonons, and times 0.88 for the rest: the current favours the states that scatter least, and the bands change within kT of the Fermi level. The rise with temperature and the value at 77 K are by Ziman's formula, which at 77 K lay 10 to 80% above the full Boltzmann equation in our tests.", "The wire is a square one along c, the best of three directions at right angles, whose walls scatter every electron diffusely. Wires in other directions may differ: in our two tests on cubic metals, they gave up to 7% more in NiAl, and about twice as much in ReO₃.", "The mean free path isn't scaled to the converged plasma energy, and its convergence with the mesh for the Fermi surface wasn't checked. With an eighth of the points on the mesh for the Fermi surface, the resistivity comes out 2% lower, and changes by up to 2% along single directions, and the wire's differs by 2%. The density of states on the mesh for the Fermi surface is 6% above the converged one, so λ is probably about as much too high. The figure that is given for the states at the Fermi level is the converged one, and not the mesh's. The phonons' own mesh wasn't refined. At q = (0, 0, 0.5) and q = (0.5, 0, 0.5) in the reciprocal axes of the cell that is given, where a distortion would double the primitive cell, the phonons are merely interpolated, so an instability there could be missed."]}, "run_times": {"this_property": ["PBEsol single point, 2 runs (9 atoms): 5 s (96 k-points) and 41 s (832 k-points) on 4 vCPUs.", "PBEsol relaxation (9 atoms, 360 k-points, 6 steps): 18 s on 4 vCPUs (AMD EPYC).", "PBEsol+SOC DFPT electron–phonon coupling with its ground state, Boltzmann resistivity and Eliashberg equations (9 atoms, 324 k-points, 12-point q-mesh, 6,144-point fine k- and q-mesh): 69 min on 60 vCPUs (Intel Xeon).", "Together these used 69 vCPU-hours."]}}